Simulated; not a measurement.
{"formula": "KBaTaS4", "space_group": "P2_1/m", "property": "effective masses", "method": {"name": "r²SCAN+rVV10 without spin–orbit coupling or phonons, as the bare bands' conductivity masses, averaged over each edge's carriers at 300 K", "program": "The DFT code and BoltzTraP2 26.3.1", "known_error": "In our tests against HSE06 with spin–orbit coupling, r²SCAN's mean masses were 8% off for the electrons of 12 semiconductors and 13% off for the holes of nine, which were mostly too light."}, "notes": ["A carrier's mass is the harmonic mean over directions.", "The distance to the next band is the least at one k-point, among the states within 0.1 eV of the edge.", "Coordinates of k are in the reciprocal axes of the conventional cell.", "The remaining notes are on the crystal's structure and ground state.", "The gap in r²SCAN+rVV10 is typically 20 to 30% too narrow, by our tests."], "caution": "The crystal's structure or ground state is in some doubt; see the notes after the results.", "values": {"electron_mass_mₑ": 1.3, "electron_masses_by_direction_mₑ": {"along b": 0.7, "at 8° from c": 1.4, "at 8° from the normal to the bc plane": 4.4}, "electron_density_of_states_mass_mₑ": 1.6, "effective_density_of_conduction_states_at_300_K_per_cm3": 5.1e+19, "conduction_bottom_at": "Γ", "distance_to_the_next_conduction_band_eV": 0.34, "hole_mass_mₑ": 1.5, "hole_masses_by_direction_mₑ": {"along b": 0.65, "along [10−1]": 2.3, "at 11° from [101]": 12}, "hole_density_of_states_mass_mₑ": 3.8, "effective_density_of_valence_states_at_300_K_per_cm3": 1.9e+20, "valence_top_at": "near k = (0.24, 0, 0.08)", "distance_to_the_next_valence_band_eV": 0.02}, "structure": {"cell": {"a": 7.168, "b": 6.889, "c": 8.779, "beta": 107.77}, "sites": [["K", "2e", 0.2077, 0.25, 0.4278], ["Ba", "2e", 0.2717, 0.25, 0.9485], ["Ta", "2e", 0.7057, 0.25, 0.7909], ["S", "2e", 0.8785, 0.25, 0.0563], ["S", "2e", 0.9086, 0.25, 0.637], ["S", "4f", 0.4993, 0.0081, 0.2581]], "relaxed_in": "r²SCAN+rVV10", "starting_structure": "a calculated one from the Alexandria database"}, "ground_state": {"method": "r²SCAN+rVV10", "program": "dft", "energy_above_hull_meV_per_atom": 16, "magnetic_order": "none"}, "notes_on_the_results": {"notes": ["The valence band comes within 0.02 eV of its top at Γ too.", "The remaining notes are on the crystal's structure and ground state.", "The crystal lies 16 meV per atom above another structure of this formula, one built by analogy with a form of RbBaTaS₄, in space group Pnma."]}, "run_times": {"this_property": ["r²SCAN+rVV10 single point with band energies, 5 runs (14 atoms, 24 k-points): from 13 s (bands at 237 k-points) to 62 s (bands at 320 k-points) on 16 vCPUs, summing to 2.3 min.", "r²SCAN+rVV10 single point with band energies (14 atoms, 24 k-points, bands at 1 k-point): 10 s on 4 vCPUs (Intel Xeon).", "BoltzTraP2, band interpolation and Boltzmann transport (14 atoms, 9 bands, 515 irreducible k-points): 4 s on 4 vCPUs (AMD EPYC).", "Together these used 38 vCPU-minutes."]}}